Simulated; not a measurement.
{"formula": "C22H17N", "space_group": "C2", "property": "electric field gradients and quadrupole couplings", "method": {"name": "r²SCAN+rVV10", "program": "dft", "known_error": "In our tests on 74 crystals, 83 quadrupole couplings of various elements lay typically 10% from the measured ones, and within 25% four times in five, though small ones can be far off."}, "notes": ["The gradients are for atoms at rest. Vzz is the tensor's principal value of largest size. A coupling is the size of eQVzz/h, for the isotope's tabulated quadrupole moment Q (Stone, IAEA, INDC(NDS)-0833, 2021). A site's number counts its element's sites in the structure's order.", "Our tests had no ²H, and no ¹⁴N in a molecule. Where water or a CH₃, NH₃ or NH₄ group turns, a measured coupling is an average, and can be far smaller.", "The remaining notes are on the crystal's structure and ground state.", "In a crystal of molecules, the gap in r²SCAN+rVV10 was typically 35 to 45% narrower than by G₀W₀ in our tests."], "values": {"sites": {"C1": {"Vzz_1e21_V_per_m2": 2.9, "asymmetry": 0.21}, "C2": {"Vzz_1e21_V_per_m2": -2.91, "asymmetry": 0.37}, "C3": {"Vzz_1e21_V_per_m2": 3.2, "asymmetry": 0.05}, "C4": {"Vzz_1e21_V_per_m2": 2.77, "asymmetry": 0.2}, "C5": {"Vzz_1e21_V_per_m2": 1.34, "asymmetry": 0.11}, "C6": {"Vzz_1e21_V_per_m2": -2.07, "asymmetry": 0.75}, "C7": {"Vzz_1e21_V_per_m2": 2.48, "asymmetry": 0.53}, "C8": {"Vzz_1e21_V_per_m2": 2.76, "asymmetry": 0.21}, "C9": {"Vzz_1e21_V_per_m2": 2.81, "asymmetry": 0.18}, "C10": {"Vzz_1e21_V_per_m2": 2.92, "asymmetry": 0.16}, "C11": {"Vzz_1e21_V_per_m2": 2.77, "asymmetry": 0.15}, "C12": {"Vzz_1e21_V_per_m2": 3.11, "asymmetry": 0.06}, "H1": {"Vzz_1e21_V_per_m2": 2.91, "asymmetry": 0.05, "isotope": "2H", "quadrupole_coupling_size_MHz": 0.201, "highest_NQR_line_MHz": 0.154}, "H2": {"Vzz_1e21_V_per_m2": 2.85, "asymmetry": 0.06, "isotope": "2H", "quadrupole_coupling_size_MHz": 0.197, "highest_NQR_line_MHz": 0.151}, "H3": {"Vzz_1e21_V_per_m2": 2.84, "asymmetry": 0.06, "isotope": "2H", "quadrupole_coupling_size_MHz": 0.196, "highest_NQR_line_MHz": 0.15}, "H4": {"Vzz_1e21_V_per_m2": 3.01, "asymmetry": 0.07, "isotope": "2H", "quadrupole_coupling_size_MHz": 0.208, "highest_NQR_line_MHz": 0.159}, "H5": {"Vzz_1e21_V_per_m2": 2.92, "asymmetry": 0.06, "isotope": "2H", "quadrupole_coupling_size_MHz": 0.202, "highest_NQR_line_MHz": 0.155}, "H6": {"Vzz_1e21_V_per_m2": 2.93, "asymmetry": 0.07, "isotope": "2H", "quadrupole_coupling_size_MHz": 0.203, "highest_NQR_line_MHz": 0.156}, "H7": {"Vzz_1e21_V_per_m2": 2.88, "asymmetry": 0.05, "isotope": "2H", "quadrupole_coupling_size_MHz": 0.199, "highest_NQR_line_MHz": 0.152}, "H8": {"Vzz_1e21_V_per_m2": 2.87, "asymmetry": 0.07, "isotope": "2H", "quadrupole_coupling_size_MHz": 0.198, "highest_NQR_line_MHz": 0.152}, "H9": {"Vzz_1e21_V_per_m2": 2.86, "asymmetry": 0.06, "isotope": "2H", "quadrupole_coupling_size_MHz": 0.198, "highest_NQR_line_MHz": 0.151}, "N": {"Vzz_1e21_V_per_m2": -6.58, "asymmetry": 0.07, "Vzz_axis": "at 88° to its shortest bond (to C)", "isotope": "14N", "quadrupole_coupling_size_MHz": 3.25, "highest_NQR_line_MHz": 2.5}}}, "structure": {"cell": {"a": 10.954, "b": 11.645, "c": 5.832, "beta": 93.58}, "sites": [["C", "2a", 0, 0, 0], ["C", "2a", 0, 0.2375, 0], ["C", "4c", 0.0432, 0.0594, 0.1955], ["C", "4c", 0.0434, 0.1788, 0.1962], ["C", "4c", 0.0449, 0.5417, 0.9187], ["C", "4c", 0.0721, 0.4284, 0.8698], ["C", "4c", 0.1619, 0.3864, 0.7157], ["C", "4c", 0.1604, 0.8221, 0.5861], ["C", "4c", 0.1748, 0.4459, 0.5097], ["C", "4c", 0.1724, 0.7617, 0.3826], ["C", "4c", 0.2397, 0.293, 0.7674], ["C", "4c", 0.2374, 0.9145, 0.6398], ["H", "2a", 0, 0.9069, 0], ["H", "4c", 0.0774, 0.0129, 0.347], ["H", "4c", 0.0779, 0.2266, 0.3461], ["H", "4c", 0.0896, 0.6149, 0.8472], ["H", "4c", 0.0903, 0.7986, 0.7005], ["H", "4c", 0.1137, 0.5165, 0.4658], ["H", "4c", 0.1122, 0.6902, 0.3374], ["H", "4c", 0.2329, 0.2462, 0.9267], ["H", "4c", 0.229, 0.9623, 0.7975], ["N", "2a", 0, 0.36, 0]], "relaxed_in": "r²SCAN+rVV10", "starting_structure": "a measured one from the Crystallography Open Database"}, "ground_state": {"method": "r²SCAN+rVV10", "program": "dft", "energy_above_hull_meV_per_atom": 170, "magnetic_order": "none"}, "notes_on_the_results": {"notes": ["By Löwdin's projections, N's p orbital along the axis of Vzz holds 1.51 electrons, and the two across it 1.19 each on average. These counts move charge from anions to cations, so they compare only between sites with like neighbours, and to about 0.03 electron. In our tests such counts followed large changes of a gradient, but not always those of about 10%."]}, "run_times": {"this_property": ["r²SCAN+rVV10 single point with electric field gradients (40 atoms, 120 k-points): 13 s on 16 vCPUs (AMD EPYC).", "r²SCAN+rVV10 single point (40 atoms, 120 k-points): 22 s on 16 vCPUs (AMD EPYC).", "Together these used 9.3 vCPU-minutes."]}}